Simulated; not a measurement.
{"material": "amorphous Ge₃₄Te₄₂Se₂₄", "family": "selector and phase-change alloys", "design": {"base": "Te", "second": "Ge", "second_percent": 34, "third": "Se", "third_percent": 24, "fourth": null, "fourth_percent": 0}, "nominal_atomic_percent": {"Ge": 34.0, "Se": 24.0, "Te": 42.0}, "method": "One cell of this glass, which learned potentials quenched from the melt and DFT then relaxed. One cell's values scatter about the glass's. The melts were cooled under a load, which was chosen to bring six trial glasses near their measured densities. So fast a quench leaves more disorder than a real glass has, and the composition may really crystallise or unmix. VASP then calculated the cells in r²SCAN+rVV10 at one k-point, without spin. A cell counts as relaxed if no force is over 0.15 eV/Å. A learned potential proposes how the ions follow a strain or a field, and directions in which it slides are pinned. That can leave one cell's modulus a fifth too high. The moduli are Voigt's averages, an upper bound. Neighbours are counted within 0.4 Å of the sum of their covalent radii but not across four-membered rings, and their means are over the atoms. The mean bond length averages each kind of bond's median. The formation energy is from the elements' crystals and molecules, whose runs had their own cutoff and k-meshes, with no correction. The electrons' responses are plain r²SCAN's. The spectrum is of independent electrons on a finer mesh, with the empty bands raised by HSE06's shift. Tauc's line is fitted where α is 100,000 to 400,000 per cm. The index is at 1550 nm, from that spectrum alone. The index leaves out the defects' absorption, below the Tauc gap or under 0.25 eV in r²SCAN. A nearly gapless cell's index can be a fifth from the others'.", "check_against_measurements": {"summary": "Against measurements on chalcogenide films and glasses, this method's mean error, and its root-mean-square error in a change, were: density 3% low and 4% (32 cases, and 1 with no value); Young's modulus 14% low and 20% (32 cases); index 7% high and 11% (18 cases); dielectric constant κ 4% high and 24% (8 cases, and 2 with no value); Tauc gap 22% low and 29% (27 cases). Over amorphous materials of all sorts, they were 1% high and 2% for 50 bond lengths, and 1% high and 13% for 53 coordination numbers. Between like materials the Tauc gap did no better than predicting no change. There were too few cases to judge dielectric constant κ. No formation energy or thermal conductivity was compared.", "properties": {"density": {"bar": "met", "least_change_taken_as_resolved": "10%"}, "Young's modulus": {"bar": "missed, with an error in a change of 20%, against a bar of 13% and 44% for predicting no change", "least_change_taken_as_resolved": "22%"}, "refractive index": {"bar": "missed, with an error in a change of 11%, against a bar of 3.5% and 22% for predicting no change", "least_change_taken_as_resolved": "13%"}, "mean bond length": {"bar": "missed, with an error in a change of 2.7% among films, against a bar of 2% and 22% for predicting no change", "least_change_taken_as_resolved": "4%"}, "mean coordination number": {"bar": "missed, with an error in a change of 13% (15% among films), against a bar of 10% and 69% for predicting no change", "least_change_taken_as_resolved": "17%"}}, "failed": {"Tauc gap, between like materials": "an error in a change of 29%, against a bar of 9% and 24% for predicting no change"}}, "atoms_in_the_cell": {"Ge": 34, "Se": 24, "Te": 42}, "density_g_per_cm3": 5.109, "youngs_modulus_gpa": 21.528, "mean_coordination": 2.68, "mean_bond_length_angstrom": 2.559, "formation_energy_ev_per_atom": -0.038, "static_dielectric_constant": 19.426, "refractive_index": 3.768, "tauc_gap_ev": 0.57, "bulk_modulus_gpa": 15.951, "shear_modulus_gpa": 8.442, "electronic_dielectric_constant": 11.846, "hse06_gap_between_levels_at_gamma_ev": 1.04, "failures": [], "structure_from_the_learned_potential": {"cubic_cell_side_angstrom": 14.627, "positions_angstrom": {"Ge": [[12.937, 5.697, 3.763], [13.15, 8.867, 4.813], [10.176, 11.533, 4.931], [7.142, 8.981, 14.413], [10.643, 4.291, 10.033], [10.359, 7.496, 13.156], [2.052, 6.541, 5.175], [6.999, 12.673, 0.476], [10.311, 11.656, 13.429], [5.966, 6.681, 5.986], [4.686, 2.438, 10.086], [13.133, 1.514, 7.79], [14.466, 11.784, 4.385], [1.145, 0.87, 10.728], [7.075, 4.854, 8.931], [12.493, 1.62, 5.042], [1.251, 11.821, 1.019], [10.926, 12.927, 7.903], [6.823, 12.4, 4.406], [10.26, 3.595, 12.344], [1.861, 7.746, 0.065], [13.469, 5.199, 12.14], [10.393, 3.376, 2.832], [9.621, 0.434, 0.725], [5.132, 14.184, 7.085], [4.732, 3.17, 6.643], [0.661, 12.097, 12.553], [4.747, 6.585, 0.325], [7.073, 10.112, 5.48], [10.892, 0.238, 10.786], [2.329, 1.299, 0.63], [5.249, 0.595, 2.668], [4.053, 13.392, 10.748], [1.956, 5.213, 14.172]], "Se": [[2.098, 13.914, 9.281], [10.698, 13.879, 5.728], [5.638, 6.667, 8.363], [11.419, 5.352, 1.984], [4.684, 13.012, 3.515], [3.846, 1.109, 5.861], [3.372, 3.609, 8.533], [11.321, 13.233, 0.235], [3.338, 7.361, 2.042], [7.335, 13.965, 6.17], [6.388, 3.854, 10.975], [12.625, 5.576, 9.926], [5.712, 0.256, 9.379], [4.25, 4.369, 14.321], [9.176, 5.917, 9.155], [10.583, 3.294, 5.197], [14.548, 2.538, 9.528], [6.961, 6.98, 1.091], [9.281, 13.408, 9.529], [1.188, 5.129, 11.811], [3.937, 7.896, 13.173], [3.331, 1.966, 2.786], [5.095, 8.77, 5.207], [11.539, 1.45, 2.033]], "Te": [[7.919, 10.35, 7.968], [12.89, 7.289, 13.614], [14.179, 10.497, 6.613], [9.751, 9.376, 0.367], [14.529, 3.636, 4.289], [8.71, 12.657, 2.542], [10.594, 2.059, 8.689], [5.594, 10.585, 1.12], [13.329, 13.602, 8.578], [2.699, 8.279, 7.18], [8.454, 6.408, 5.316], [7.31, 3.135, 7.002], [12.581, 3.065, 13.297], [2.991, 12.053, 13.722], [0.498, 10.917, 10.252], [8.99, 1.371, 12.506], [0.606, 4.813, 6.699], [9.526, 8.946, 11.078], [0.601, 14.261, 4.401], [8.755, 8.833, 3.973], [11.871, 10.802, 11.52], [0.439, 7.48, 8.595], [14.221, 14.474, 12.61], [12.186, 10.848, 3.217], [7.973, 3.423, 1.867], [7.949, 12.463, 12.688], [7.353, 1.586, 3.892], [10.723, 10.284, 7.398], [4.418, 4.923, 4.739], [1.85, 10.572, 3.216], [8.869, 5.38, 13.603], [0.56, 3.337, 0.761], [0.225, 14.281, 1.632], [6.787, 8.514, 11.862], [11.826, 6.885, 5.839], [4.714, 11.072, 9.394], [1.121, 8.337, 11.119], [3.171, 1.845, 12.086], [13.938, 10.734, 14.301], [14.573, 7.598, 3.032], [3.854, 11.916, 6.921], [5.77, 0.284, 0.148]]}}, "structure_relaxed_by_dft": {"cubic_cell_side_angstrom": 14.675, "positions_angstrom": {"Ge": [[12.92, 5.658, 3.968], [13.152, 8.964, 5.029], [10.198, 11.689, 5.059], [7.082, 9.035, 14.475], [10.613, 4.292, 10.103], [10.332, 7.535, 13.094], [1.9, 6.441, 5.246], [7.048, 12.735, 0.501], [10.418, 11.636, 13.52], [5.904, 6.649, 5.869], [4.764, 2.439, 9.981], [13.169, 1.451, 7.889], [14.533, 11.837, 4.415], [1.224, 0.879, 10.714], [7.12, 4.876, 8.819], [12.569, 1.65, 5.174], [1.361, 11.75, 0.963], [11.005, 12.903, 8.048], [6.764, 12.366, 4.319], [10.206, 3.615, 12.416], [1.654, 7.689, 0.365], [13.466, 5.196, 12.198], [10.477, 3.322, 2.862], [9.671, 0.362, 0.753], [5.173, 14.223, 6.981], [4.802, 3.145, 6.539], [0.879, 12.168, 12.509], [4.612, 6.654, 0.418], [6.919, 10.138, 5.528], [10.988, 0.201, 10.975], [2.31, 1.307, 0.515], [5.29, 0.644, 2.593], [4.182, 13.453, 10.648], [1.866, 5.215, 14.217]], "Se": [[2.2, 14.02, 9.203], [10.838, 13.952, 5.903], [5.62, 6.651, 8.251], [11.601, 5.274, 2.04], [4.671, 13.107, 3.399], [3.904, 1.097, 5.738], [3.414, 3.568, 8.432], [11.427, 13.27, 0.212], [3.187, 7.039, 2.259], [7.361, 13.957, 6.054], [6.483, 3.842, 10.874], [12.578, 5.626, 10.017], [5.849, 0.274, 9.236], [4.202, 4.528, 14.111], [9.221, 5.925, 9.095], [10.636, 3.333, 5.247], [0.009, 2.536, 9.503], [6.829, 7.073, 1.167], [9.389, 13.404, 9.679], [1.134, 5.07, 11.858], [3.678, 8.284, 13.66], [3.374, 2.025, 2.621], [5.033, 8.726, 5.054], [11.551, 1.325, 2.154]], "Te": [[7.561, 10.602, 8.045], [12.86, 7.308, 13.629], [14.24, 10.73, 6.729], [9.745, 9.35, 0.348], [14.574, 3.649, 4.597], [8.748, 12.585, 2.549], [10.637, 1.986, 8.841], [5.576, 10.674, 1.18], [13.422, 13.585, 8.751], [2.594, 8.364, 7.06], [8.379, 6.318, 5.192], [7.379, 3.165, 6.89], [12.548, 3.045, 13.311], [3.155, 12.207, 13.769], [1.254, 11.01, 10.212], [8.986, 1.345, 12.559], [0.405, 5.036, 7.013], [9.339, 9.071, 11.156], [0.567, 14.328, 4.291], [8.768, 8.889, 4.168], [11.989, 10.836, 11.664], [0.321, 7.727, 8.584], [14.329, 14.47, 12.523], [12.222, 10.899, 3.332], [8.058, 3.465, 1.887], [8.028, 12.386, 12.773], [7.439, 1.522, 3.832], [10.613, 10.351, 7.407], [4.41, 4.828, 4.612], [1.854, 10.553, 3.247], [8.862, 5.436, 13.71], [0.559, 3.334, 0.831], [0.278, 14.23, 1.512], [6.716, 8.396, 11.93], [11.752, 6.956, 5.944], [4.745, 11.023, 9.132], [1.339, 8.355, 11.104], [3.336, 1.755, 12.035], [14.11, 10.723, 14.134], [14.549, 7.614, 3.276], [3.803, 12.0, 6.737], [5.885, 0.346, 0.087]]}}, "run_times": ["melt and quench on a learned NEP in LAMMPS, and an anneal on PET-MAD-S 1.6, 6 runs (100 atoms): 987 to 1,031 s each on 4 vCPUs (AMD EPYC).", "r²SCAN+rVV10 relaxation in VASP, 6 runs (100 atoms): 349 to 2,141 s each on 16 vCPUs (AMD EPYC, Intel Xeon).", "r²SCAN response to a field in VASP, 4 runs (100 atoms): 1,348 to 3,605 s each on 16 vCPUs (AMD EPYC, Intel Xeon).", "r²SCAN+rVV10 force constants in VASP, 4 runs (100 atoms): 563 to 855 s each on 16 vCPUs (AMD EPYC, Intel Xeon).", "r²SCAN+rVV10 elastic constants in VASP, 6 runs (100 atoms): 891 to 2,191 s each on 16 vCPUs (AMD EPYC, Intel Xeon).", "HSE06 levels in VASP, 4 runs (100 atoms): 228 to 300 s each on 16 vCPUs (AMD EPYC).", "r²SCAN optical spectrum in VASP, 4 runs (100 atoms): 337 to 842 s each on 16 vCPUs (AMD EPYC, Intel Xeon)."]}